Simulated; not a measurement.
{"formula": "BaLa2CrN4", "space_group": "Cmcm", "property": "electric field gradients and quadrupole couplings", "method": {"name": "r²SCAN", "program": "dft", "known_error": "In our tests on 74 crystals, none a known magnet or with a U, 83 quadrupole couplings lay typically 10% from the measured ones, but small ones can be far off, and in four salts with nearly degenerate d orbitals Fe's Mössbauer splittings were mostly 1.6 to 3 times too large."}, "notes": ["The gradients are for atoms at rest. Vzz is the tensor's principal value of largest size. A coupling is the size of eQVzz/h, for the isotope's tabulated quadrupole moment Q (Stone, IAEA, INDC(NDS)-0833, 2021). A site's number counts its element's sites in the structure's order.", "The gradients are those of the magnetic state, whose order, uneven filling of the orbitals or slight distortion can give a site a gradient or an asymmetry that the structure's symmetry forbids. Where it makes a site's atoms differ, the largest is given. An NQR line leaves out the hyperfine field of that order, which would split it.", "The remaining notes are on the crystal's structure and ground state.", "r²SCAN can give a metal moments that are too large, or that the real one lacks, and can choose the wrong order."], "caution": "Some of these results are doubtful; see the notes after them.", "values": {"sites": {"Ba": {"Vzz_1e21_V_per_m2": 12.0, "asymmetry": 0.72, "isotope": "137Ba", "quadrupole_coupling_size_MHz": 68.6, "highest_NQR_line_MHz": 37.2}, "La": {"Vzz_1e21_V_per_m2": 3.57, "asymmetry": 0.11, "isotope": "139La", "quadrupole_coupling_size_MHz": 17.8, "highest_NQR_line_MHz": 3.8}, "Cr": {"Vzz_1e21_V_per_m2": -4.66, "asymmetry": 0.44, "isotope": "53Cr", "quadrupole_coupling_size_MHz": 16.9, "highest_NQR_line_MHz": 8.72}, "N1": {"Vzz_1e21_V_per_m2": 4.92, "asymmetry": 0.03, "Vzz_axis": "at 86° to its shortest bond (to La)", "isotope": "14N", "quadrupole_coupling_size_MHz": 2.43, "highest_NQR_line_MHz": 1.85}, "N2": {"Vzz_1e21_V_per_m2": 1.57, "asymmetry": 0.83, "Vzz_axis": "along a", "isotope": "14N", "quadrupole_coupling_size_MHz": 0.778, "highest_NQR_line_MHz": 0.745}, "N3": {"Vzz_1e21_V_per_m2": -0.72, "asymmetry": 0.08, "Vzz_axis": "towards a neighbouring Cr", "isotope": "14N", "quadrupole_coupling_size_MHz": 0.355, "highest_NQR_line_MHz": 0.274}}}, "structure": {"cell": {"a": 3.608, "b": 12.629, "c": 12.374}, "sites": [["Ba", "4c", 0, 0.093, 0.25], ["La", "8f", 0, 0.3687, 0.0414], ["Cr", "4c", 0, 0.8216, 0.25], ["N", "4a", 0, 0, 0], ["N", "4c", 0, 0.3916, 0.25], ["N", "8f", 0, 0.2585, 0.6311]], "relaxed_in": "r²SCAN", "starting_structure": "a calculated one from the Alexandria database"}, "ground_state": {"method": "r²SCAN", "program": "dft", "energy_above_hull_meV_per_atom": 90, "magnetic_order": "antiferromagnetic"}, "notes_on_the_results": {"notes": ["By Löwdin's projections, N1's p orbital along the axis of Vzz holds 1.29 electrons, and the two across it 1.42 each on average; N2's p orbital along the axis of Vzz holds 1.35 electrons, and the two across it 1.40 each on average; N3's p orbital along the axis of Vzz holds 1.34 electrons, and the two across it 1.38 each on average. These counts move charge from anions to cations, so they compare only between sites with like neighbours, and to about 0.03 electron. In our tests an imbalance of under 0.2 electron followed the gradient poorly.", "At Ba, La and Cr, a coarser mesh of k-points may change the gradient by up to a quarter, or by 0.04 × 10²¹ V/m² where it is small.", "Where the asymmetry is near 1, Vzz's sign and axis say little.", "The remaining notes are on the crystal's structure and ground state.", "The ground state's bands, in r²SCAN, touch or overlap only slightly, and that functional can close a real gap."]}, "run_times": {"this_property": ["r²SCAN single point with electric field gradients, 2 runs (32 atoms, spin-polarised): 94 s (108 k-points) and 2.9 min (180 k-points) on 16 vCPUs (AMD EPYC).", "r²SCAN single point (32 atoms, 162 k-points, spin-polarised): 2.8 min on 16 vCPUs (AMD EPYC).", "Together these used 1.9 vCPU-hours."]}}